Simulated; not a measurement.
{"formula": "VFe6Pd12", "space_group": "R-3", "property": "magnetic ground state among collinear orders", "method": {"name": "r²SCAN", "program": "dft", "known_error": "On metals of V to Ni other than oxides and halides in our tests, it told rightly whether a magnet has a net moment or is an antiferromagnet in 82 of 96, made strong magnets' net moments 14% too large on average, and gave moments to 13 of 22 that have no magnetic order. Its competing phases and elements may have used any of our builds. Put on one zero, their energies agreed within 0.13 meV per atom in nine of ten, but about one magnetic run in fifty ended in another state."}, "notes": ["The moments are spins alone, and a site's is that within a sphere whose radius is about 0.4 of its atom's shortest bond.", "A label such as Pd1 counts that element's sites, in the structure's order.", "Moments that are too large can reverse the polarisation's sign, as they do in iron.", "r²SCAN puts the magnetic metals Cr, Fe and Co too low in energy beside many of their compounds, so one that has been made can seem unstable, most of all where that element is among its competing phases.", "In our tests r²SCAN made most magnetic metals' net moments too large, a few by over half. A weak moment can be several times too large, and even a large one may not be real."], "caution": "Some of these results are doubtful; see the notes after them.", "values": {"magnetic_order": "ferrimagnetic", "kind_of_order_is_decided_in_this_method": true, "net_moment_μB_per_formula_unit": 20.48, "magnetisation_T": 0.89, "site_moments_μB": {"V": -1.92, "Fe": 3.34, "Pd1": 0.28, "Pd2": 0.29}, "spin_polarisation_at_fermi_level_percent": -52, "list_of_orders": [{"order": "the ground state's order (spins opposed in none of the Fe–Fe pairs at 2.71 Å and all of the Fe–V pairs at 3.83 Å)", "energy_meV_per_magnetic_atom": -35}, {"order": "parallel spins", "energy_meV_per_magnetic_atom": 0}, {"order": "spins opposed in 1/3 of the Fe–Fe pairs at 2.71 Å and 5/6 of the Fe–V pairs at 3.83 Å", "energy_meV_per_magnetic_atom": 26}, {"order": "spins opposed in all of the Fe–Fe pairs at 2.71 Å and half of the Fe–V pairs at 3.83 Å", "energy_meV_per_magnetic_atom": 103}]}, "structure": {"cell": {"a": 11.864, "c": 6.625}, "sites": [["V", "3a", 0, 0, 0], ["Fe", "18f", 0.0299, 0.2788, 0.3344], ["Pd", "18f", 0.0095, 0.139, 0.6653], ["Pd", "18f", 0.0673, 0.5575, 0.6723]], "relaxed_in": "r²SCAN", "starting_structure": "a calculated one from the Alexandria database"}, "ground_state": {"method": "r²SCAN", "program": "dft", "energy_above_hull_meV_per_atom": 38}, "notes_on_the_results": {"notes": ["By their coarse meshes of k-points, the list's energies can be several meV off.", "The polarisation is averaged over about 0.1 eV, and is negative since it favours the minority spin.", "Spins are parallel out to 2.83 Å, and opposed in all of the Fe–V pairs at 3.85 Å and in none of the Fe–Fe pairs at 4.62 Å.", "This is the lowest state found from 18 collinear starts. The list's distances and energies, per V or Fe atom, are from rougher runs with fewer k-points, on the structure relaxed from parallel spins. With the two compared states relaxed and with the full k-points, this state lies 39 meV per V or Fe atom below parallel spins. The list leaves out further states, from +48 up."]}}